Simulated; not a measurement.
{"title": "The residual resistivity of Ni2Si (δ phase) with O between the sites, 3.1 for each 100 of all its sites", "composition, at.%": {"Si": 32.3, "Ni": 64.6, "O": 3.0}, "the perfect crystal": "Ni2Si (δ phase), Pnma (62)", "series": ["The residual resistivity of Ni2Si (δ phase) with O between the sites", "The residual resistivity of Ni2Si (δ phase) with defects, about 3 for each 100 of all the crystal's sites", "The residual resistivity of conductors with O between the sites, about 3 for each 100 of all the crystal's sites"], "method": "The Kubo–Greenwood formula, summed by our own script on the levels and velocities of plane-wave PAW DFT in VASP 6.6.1, in r²SCAN, PBEsol and LDA, all on structures that PBEsol relaxed at 520 eV on 2×2×2 k-points. Each method has one self-consistent run on each cell, on 8 other inequivalent k-points, at 400 eV, with a Gaussian smearing of 0.1 eV and the PBE PAW datasets O, Si and Ni. These cells have no spin, since PBEsol, begun with parallel moments, had kept none over 0.15 μB by the end of its relaxation, though its iterations can lose weak ones. A periodic cell conducts perfectly by itself, so each one's conductivity, as a mean over directions, was summed with an added scattering rate η of 0.1 to 0.5 eV (a Lorentzian's half width), and fitted to 1/(ρ + aη) + cη. The result is the cells' mean ρ, and the extrapolation is our own. The atoms are at rest, so it leaves out phonons, as well as grain boundaries, surfaces, spin–orbit coupling and localisation beyond the cell.", "structures found by": "Three supercells of different shapes each had 64 Si and 128 Ni sites. In each, 6 O atoms were put at random, but at least 2.45 Å apart, on images of one place. That place is the lowest that the learned potential PET-MAD found for a lone one, by relaxing it from 8 holes and points between neighbours. Each cell was shaken and relaxed on PET-MAD, and PBEsol then relaxed its atoms and its cell. The disorder is frozen in, and wasn't annealed. We didn't calculate whether the crystal would hold so much, or would hold it in this form, so a real film may instead have other defects, clusters or a second phase.", "our tests": "We compared about 680 of our results with about 3 defects for each 100 sites, in PBEsol, with the dilute limit by another method and program, which they needn't match exactly. In hosts with ample carriers, about 530 defects with no spin gave a median of 0.99 times that limit, with four fifths between 0.78 and 1.22 times, and all between 0.3 and 2.5. Another 70 weak scatterers, whose limit is under 5 µΩ·cm, gave 0.8 to 2.3 times, and 34 that were run with spin 0.2 to 1.9. In semimetals and other hosts with few carriers, 46 gave 0.1 to 3.3 times. That leaves out the cases that we call unresolved and ten whose guests lay in another place, and no larger amount was compared. The functionals share these errors, so their spread is no bound on them.", "lab check": "This method narrowly passed its lab check on crystals. r²SCAN (or PBEsol, for three with moments) was off by a factor of 1.32 on average, where our limit for passing is 1.35, against the measured residual resistivities of 21 crystals with 2 to 26% of vacancies or solutes. It gave 0.6 to 1.3 times the measured value, but 3.5 times for one nitride whose perfect crystal is unstable. It put in the right order all ten pairs that differ only in amount, and whose measured values differ by over 20%. None had interstitials or exchanged atoms, and none was of NiAl, TiN, Ru, Mo, Rh or Ir.", "results": {"r²SCAN": {"the residual resistivity, in µΩ·cm": 74.3, "the same from each cell alone, µΩ·cm": [72.5, 74.5, 75.8], "the same from η of 0.2 to 0.6 eV, µΩ·cm": 81.5, "the same for the perfect crystal, which should give zero, µΩ·cm": 4.5, "states at the Fermi level, per eV and atom": 0.4, "the perfect crystal's states there": 0.47}, "PBEsol": {"the residual resistivity, in µΩ·cm": 74.4, "the same from each cell alone, µΩ·cm": [72.7, 74.7, 75.9], "the same from η of 0.2 to 0.6 eV, µΩ·cm": 81.9, "the same for the perfect crystal, which should give zero, µΩ·cm": 4.8, "states at the Fermi level, per eV and atom": 0.42, "the perfect crystal's states there": 0.49}, "LDA": {"the residual resistivity, in µΩ·cm": 73.2, "the same from each cell alone, µΩ·cm": [71.5, 73.4, 74.6], "the same from η of 0.2 to 0.6 eV, µΩ·cm": 80.5, "the same for the perfect crystal, which should give zero, µΩ·cm": 4.8, "states at the Fermi level, per eV and atom": 0.42, "the perfect crystal's states there": 0.49}}, "the methods' range, as % of their mean": 2, "the resistivity over the number of defects for each 100 of all the sites, µΩ·cm": {"r²SCAN": 24, "PBEsol": 24, "LDA": 23}, "each element's rough share of the states at the Fermi level within the atoms' spheres, in r²SCAN, %": {"Si": 7, "Ni": 92, "O": 1}, "the relaxed cells, in PBEsol": {"density, g/cm³": 7.45, "the perfect crystal's density, g/cm³": 7.58, "swelling over the perfect crystal with as many sites, % by volume (unsure by 0.5 points or more)": 2.8, "a guest's mean number of host atoms within 1.25 times its distance from the second nearest": {"Si": 2.0, "Ni": 3.3}, "the largest principal strain of any cell against the perfect crystal, at equal volumes, % (unsure by up to 2 points)": 1.4, "rms move of the atoms from their sites, Å": 0.13, "shortest and typical distance from an atom of the first element to the nearest of the second, Å": {"O–O": [3.56, 4.36], "O–Si": [1.73, 1.76], "O–Ni": [2.01, 2.06], "Si–Si": [2.84, 3.08], "Si–Ni": [2.14, 2.27], "Ni–Ni": [2.38, 2.52]}}, "the first cell": {"vectors, Å": [[-9.998, -3.664, -7.205], [-9.904, 3.728, 7.041], [-0.095, 11.093, -7.126]], "atoms, Å": [["O", -14.98, 3.76, -7.25], ["O", -12.56, 5.62, -3.64], ["O", -15.09, 9.32, -7.3], ["O", -14.93, 5.56, -0.01], ["O", -10.1, 5.62, -7.37], ["O", -9.88, 5.53, -0.01], ["Si", -10.98, 0.95, 0.76], ["Si", -4.02, 10.18, -7.97], ["Si", -13.57, 12.04, -4.44], ["Si", -11.35, 2.79, 4.31], ["Si", -11.02, 4.56, 0.89], ["Si", -3.96, 2.8, -0.79], ["Si", -13.47, 4.65, 2.75], ["Si", -1.45, 2.77, -2.73], ["Si", -10.94, 8.32, -6.46], ["Si", -4.05, 6.47, -7.94], ["Si", -13.54, 8.35, -4.47], ["Si", -11.47, 10.19, -2.83], ["Si", -6.24, 0.87, -6.24], ["Si", -8.9, 2.81, -0.87], ["Si", -8.55, 0.94, -4.46], ["Si", -6.43, 2.8, -2.81], ["Si", -6.0, 0.94, 0.72], ["Si", -9.1, 13.89, -0.88], ["Si", -8.58, 12.03, -4.46], ["Si", -6.42, 2.77, 4.3], ["Si", -5.95, 4.59, -6.36], ["Si", -8.89, 6.56, -0.98], ["Si", -8.36, 4.63, -4.39], ["Si", -6.47, 6.52, -2.82], ["Si", -5.88, 4.63, 0.74], ["Si", -18.87, 2.84, -0.94], ["Si", -8.44, 4.63, 2.73], ["Si", -16.37, 2.8, -2.89], ["Si", -6.1, 8.34, -6.4], ["Si", -8.94, 10.19, -0.91], ["Si", -8.58, 8.36, -4.46], ["Si", -6.5, 10.21, -2.89], ["Si", -16.19, 4.73, -6.37], ["Si", -9.12, 2.86, -8.01], ["Si", -8.51, 8.32, 2.71], ["Si", -16.58, 6.53, -2.92], ["Si", -16.21, 8.35, -6.34], ["Si", -8.83, 6.55, -8.15], ["Si", -18.6, 8.39, -4.53], ["Si", -6.5, 6.51, -9.93], ["Si", -11.05, -2.72, -6.4], ["Si", -13.84, 10.25, -8.16], ["Si", -3.6, 12.06, -4.43], ["Si", -11.38, -0.86, -2.84], ["Si", -11.06, 8.32, 0.74], ["Si", -3.8, 6.47, -0.99], ["Si", -3.54, 4.61, -4.36], ["Si", -1.52, 6.49, -2.81], ["Si", -11.04, 0.98, -6.38], ["Si", -13.93, 2.81, -0.83], ["Si", -13.5, 0.97, -4.46], ["Si", -11.42, 2.84, -2.86], ["Si", -11.04, 12.03, 0.65], ["Si", -14.09, 6.56, -8.04], ["Si", -3.59, 8.34, -4.44], ["Si", -11.56, 6.52, -10.11], ["Si", -11.06, 4.63, -6.32], ["Si", -13.92, 6.55, -1.04], ["Si", -13.66, 4.63, -4.57], ["Si", -11.32, 6.51, -2.76], ["Si", -15.99, 0.95, 0.69], ["Si", -9.01, 10.2, -8.03], ["Si", -8.65, 8.35, -11.58], ["Si", -6.42, -0.9, -2.79], ["Ni", -10.25, 12.0, -1.57], ["Ni", -14.72, 2.81, 1.4], ["Ni", -12.71, 12.05, -2.19], ["Ni", -12.2, 2.75, 2.07], ["Ni", -10.84, 12.04, -4.06], ["Ni", -4.15, -0.94, -3.13], ["Ni", -13.28, 0.94, 0.34], ["Ni", -1.72, 10.18, -7.57], ["Ni", -10.14, 4.68, 5.6], ["Ni", -4.74, 2.91, -5.34], ["Ni", -2.69, 0.91, -2.09], ["Ni", -12.16, 6.46, 2.06], ["Ni", -10.72, 4.63, 3.1], ["Ni", -4.13, 2.78, -3.03], ["Ni", -13.13, 4.59, 0.51], ["Ni", -1.67, 2.8, -0.42], ["Ni", -10.24, 8.35, -1.53], ["Ni", -14.75, 10.35, -5.5], ["Ni", -12.72, 8.34, -2.22], ["Ni", -12.26, 10.23, -5.1], ["Ni", -10.89, 8.35, -4.07], ["Ni", -14.12, 10.19, -3.17], ["Ni", -13.17, 8.41, -6.76], ["Ni", -11.68, 10.16, -0.52], ["Ni", -5.18, 0.92, -1.52], ["Ni", -9.73, 2.82, -5.73], ["Ni", -7.67, 0.94, -2.16], ["Ni", -7.24, 2.74, -5.09], ["Ni", -5.84, 0.93, -4.01], ["Ni", -9.07, 2.76, -3.2], ["Ni", -8.42, 0.97, -6.79], ["Ni", -6.57, 2.77, -0.5], ["Ni", -15.31, 8.24, -9.04], ["Ni", -9.69, 2.78, 1.42], ["Ni", -7.79, 12.02, -2.18], ["Ni", -7.22, 2.76, 2.03], ["Ni", -5.91, 12.03, -4.15], ["Ni", -9.07, 2.78, 3.93], ["Ni", -8.29, 0.95, 0.34], ["Ni", -16.92, 10.27, -7.75], ["Ni", -5.2, 4.68, -1.53], ["Ni", -9.67, 6.62, -5.51], ["Ni", -7.69, 4.63, -2.1], ["Ni", -7.25, 6.53, -5.1], ["Ni", -5.89, 4.68, -4.01], ["Ni", -9.1, 6.47, -3.17], ["Ni", -8.14, 4.66, -6.67], ["Ni", -6.79, 6.45, -0.52], ["Ni", -15.15, 0.95, -1.58], ["Ni", -9.71, 6.66, 1.7], ["Ni", -17.64, 0.98, -2.22], ["Ni", -7.21, 6.48, 2.04], ["Ni", -15.82, 0.93, -4.1], ["Ni", -9.07, 6.46, 4.0], ["Ni", -8.07, 4.55, 0.46], ["Ni", -16.57, 2.8, -0.53], ["Ni", -5.29, 8.49, -1.82], ["Ni", -9.8, 10.21, -5.73], ["Ni", -7.76, 8.38, -2.2], ["Ni", -7.34, 10.18, -5.13], ["Ni", -5.88, 8.37, -4.14], ["Ni", -9.19, 10.18, -3.22], ["Ni", -8.4, 8.35, -6.81], ["Ni", -6.64, 10.2, -0.5], ["Ni", -15.27, 4.53, -1.83], ["Ni", -9.8, 10.19, 1.38], ["Ni", -17.71, 4.63, -2.24], ["Ni", -17.32, 6.55, -5.19], ["Ni", -15.88, 4.69, -4.17], ["Ni", -9.18, 2.77, -10.36], ["Ni", -8.39, 8.35, 0.35], ["Ni", -6.93, 2.8, -7.69], ["Ni", -15.23, 8.34, -1.6], ["Ni", -9.89, 6.52, -12.85], ["Ni", -7.82, 4.71, -9.32], ["Ni", -17.29, 10.21, -5.17], ["Ni", -15.85, 8.39, -4.13], ["Ni", -9.26, 6.52, -10.37], ["Ni", -18.41, 8.37, -6.86], ["Ni", -6.65, 6.48, -7.6], ["Ni", -10.26, 8.35, -8.75], ["Ni", -4.73, 2.77, 1.45], ["Ni", -12.78, 8.44, -9.35], ["Ni", -12.26, -0.85, -5.12], ["Ni", -10.93, 8.4, -11.24], ["Ni", -14.13, -0.87, -3.25], ["Ni", -3.33, 0.93, 0.39], ["Ni", -11.61, 10.21, -7.64], ["Ni", -10.25, 0.94, -8.69], ["Ni", -4.82, 6.51, -5.68], ["Ni", -2.71, 4.62, -2.11], ["Ni", -2.38, 6.46, -5.08], ["Ni", -10.85, 8.38, 3.07], ["Ni", -4.19, 6.49, -3.21], ["Ni", -13.38, 8.35, 0.33], ["Ni", -11.6, 2.83, -7.64], ["Ni", -10.16, 0.96, -1.56], ["Ni", -14.71, 2.68, -5.48], ["Ni", -12.64, 0.98, -2.18], ["Ni", -12.22, 2.84, -5.1], ["Ni", -10.82, 0.98, -4.07], ["Ni", -14.02, 2.8, -3.17], ["Ni", -13.34, 1.02, -6.81], ["Ni", -11.54, 2.77, -0.48], ["Ni", -10.33, 4.54, -9.06], ["Ni", -4.85, 10.19, -5.73], ["Ni", -12.81, 4.65, -9.37], ["Ni", -2.38, 10.22, -5.12], ["Ni", -10.99, 4.66, -11.35], ["Ni", -4.14, 10.2, -3.24], ["Ni", -3.42, 8.33, -6.75], ["Ni", -11.88, 6.59, -7.88], ["Ni", -10.25, 4.51, -1.81], ["Ni", -14.77, 6.54, -5.78], ["Ni", -12.76, 4.53, -1.87], ["Ni", -12.18, 6.64, -5.42], ["Ni", -10.56, 4.63, -4.18], ["Ni", -14.39, 6.57, -3.23], ["Ni", -13.17, 4.73, -6.78], ["Ni", -11.82, 6.53, -0.54], ["Ni", -5.29, 8.33, -8.65], ["Ni", -9.79, -0.87, -5.72], ["Ni", -7.78, 8.37, -9.33], ["Ni", -7.3, -0.92, -5.06], ["Ni", -15.88, 12.09, -4.11], ["Ni", -9.12, -0.89, -3.21], ["Ni", -18.3, 1.0, 0.29], ["Ni", -6.73, 10.18, -7.62]]}, "run_times": ["relaxations with the learned potential PET-MAD, and not DFT, 5 runs (61 to 198 atoms): 37 to 111 s each on 4 vCPUs (AMD EPYC).", "PBEsol test for moments, in VASP, 4 runs (192 to 198 atoms): 1,002 to 1,964 s each on 32 vCPUs (AMD EPYC, Intel Xeon).", "PBEsol relaxation, in VASP, 8 runs (192 to 198 atoms): 562 to 7,808 s each on 32 vCPUs (AMD EPYC, Intel Xeon).", "r²SCAN single point with optical matrix elements, in VASP, 6 runs (192 to 198 atoms): 1,732 to 3,872 s each on 32 vCPUs (AMD EPYC, Intel Xeon).", "PBEsol single point with optical matrix elements, in VASP, 6 runs (192 to 198 atoms): 1,076 to 2,402 s each on 32 vCPUs (AMD EPYC, Intel Xeon).", "LDA single point with optical matrix elements, in VASP, 6 runs (192 to 198 atoms): 1,371 to 2,085 s each on 32 vCPUs (AMD EPYC, Intel Xeon)."]}